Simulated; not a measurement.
{"formula": "AlAs", "crystal": "AlAs", "space_group": "F-43m", "property": "how much a point defect lowers the lattice thermal conductivity", "of": {"defect": "Fe between the atoms", "charge": 0, "unpaired_electrons": 2, "masses_amu": {"Fe": 55.8}, "1e20_per_cm3_as_percent_of_the_atoms": 0.23}, "series": ["Defects between the atoms in AlAs, at a charge of 0, as scatterers of heat", "Fe between the atoms in AlAs, at each charge, as a scatterer of heat", "Fe between the atoms in different crystals, at a charge of 0, as a scatterer of heat"], "method": {"programs": "VASP 6.6.1 for the forces, phono3py 4.13 for three-phonon scattering and the Boltzmann equation, FourPhonon 1.3 for four-phonon scattering, and our own scripts for the sum over the three lowest branches, isotope scattering (by Tamura's formula), relaxations, force constants and T-matrix", "steps": ["The defect's spin and starting structure were taken from a separate search of ours in VASP, among several structures. By that search's energies in r²SCAN, set against HSE06's band edges, this is its stable charge for Fermi levels from 1.33 to 2.09 eV above the valence-band top, in a gap of 2.09 eV.", "It was relaxed in r²SCAN in supercells of 64 and 216 sites, and from r²SCAN's structure in HSE06 and in PBEsol in 64, each at that method's own lattice constants, with its spin held. Since one k-point can distort a defect in the small supercell, r²SCAN relaxed it there with 4 symmetric ones, and the force that one alone then leaves was taken out of the other two methods' relaxations. Its distances and stretching constants are given for the large supercell in r²SCAN, and for the small one in the other two. ", "In each of those, force constants were calculated for the guest and its first neighbours, and for any far-moved or spin-bearing atoms and their neighbours, by moves of ±0.02 Å, with symmetry used for equivalent atoms. HSE06 and PBEsol take the change from the small supercell to the large one from r²SCAN. Further out, to about 11 Å, the change in the force constants comes from the defect's strain and the pure crystal's third-order constants.", "Each phonon's rate of scattering is the T-matrix's, which holds to all orders for one defect in an endless crystal (after Mingo and others, 2010). It's averaged over the defect's orientations, multiplied by the concentration, and added to the phonon's other rates. A rate that is given for a frequency is a weighted mean over the phonons within about 12% of it, each scaled to it as the fourth power (or within about 20% and as the square, for the pure crystal's). So near a sharp resonance it can be far from the rate at that very frequency. Mass and bonds interfere, so their separate parts don't add up to the whole. A resonance here is a frequency at which one scattering channel's phase shift rises through an odd multiple of π/2, where that channel scatters as strongly as it can. It may be sharp or very broad, and is counted only if the shift goes on by at least 0.1π before it falls back. The shifts are found with the crystal's spectrum smoothed over about 0.2% of its highest frequency, so a resonance that needs a sharper feature of that spectrum, such as a flat band's edge, isn't counted. In 200 tests on coarser grids of frequencies and wavevectors, 96% gave the same result within 3%. In the others the lowest resonance moved by up to 60%, or was found on only one grid.", "The pure crystal was relaxed in each method, at 0 K and with no thermal expansion. HSE06's was relaxed in r²SCAN with the hybrid's change in the forces and stress added, as found in a supercell of 64 atoms.", "Its harmonic force constants come from moving each atom by ±0.02 Å, in r²SCAN in a supercell of 216 atoms. HSE06's and PBEsol's are those, plus the method's own difference from r²SCAN in 64 atoms. Each supercell has one k-point, away from Γ, and a cutoff of 420 eV. The dipoles' long-range part has VASP's Born charges in PBEsol, and the electronic permittivity in r²SCAN from our DFT code. It's multiplied by 0.99 in HSE06 and 0.89 in PBEsol, as fitted to their distant force constants.", "Its third- and fourth-order constants were fitted to the forces in small, randomly shaken supercells, in r²SCAN and in PBEsol. HSE06 has no fit of its own. It takes r²SCAN's, with the third order multiplied by 1.01, the ratio of the two methods' cubic forces in one shaken supercell.", "The conductivity is the lattice's alone, with three-phonon, four-phonon and natural isotope scattering, and is a mean over directions unless one is named. Relaxation times were summed over a mesh of 29,791 wavevectors, except in the three lowest branches, which our own script summed over 6,000 distinct ones that crowd towards Γ. There the three- and four-phonon rates are interpolated, with the three-phonon ones near Γ calculated on meshes two and four times as fine. For longer waves than were calculated, both are taken to fall as the square of the frequency. What the full solution of the Boltzmann equation adds to the relaxation times' result was taken from a mesh of 9,261 wavevectors, and the tunnelling between branches was added."], "known_error": "This method missed our pass mark against measurements at 300 K. For 11 impurities that give few free carriers, r²SCAN's added thermal resistivity is typically off by a factor of 1.6, either way, where the mark was 1.5. The worst three are off by 2.5 to 3, and the conductivity itself typically by 22%. Of 21 pairs of their samples that differ clearly, 15 are in the right order. A twelfth impurity gave no result. No interstitial is in that check. The change in the force constants is cut off beyond the nearest atoms, in every method alike. Against r²SCAN's own forces for a frozen sound wave, on ten dopants, that put the bonds' part of the scattering off by about 10% in the middle of the acoustic band, and by a typical factor of 1.5 (2.7 at worst) at the lowest frequencies tested, either way. Against published calculations of 12 defects, r²SCAN's added resistivity is within 40% for nine. For three shallow dopants it's about two to four times smaller than theirs, which we haven't explained."}, "results": {"r²SCAN": {"mean_conductivity_at_300_K_W_per_m_K": {"pure": 99.9, "1e17 per cm³": 99.8, "1e18 per cm³": 98.5, "1e19 per cm³": 87.6, "1e20 per cm³": 50.4, "1e21 per cm³": 18.9}, "defects_per_cm3_that_lower_it_by": {"a tenth": 7.7e+18, "half": 1e+20}, "with_1e20_defects_per_cm3": {"fall_at_300_K_percent": 50, "added_thermal_resistivity_at_300_K_m_K_per_kW": 9.8, "conductivity_at_300_K_with_part_of_the_scattering_W_per_m_K": {"the change of the bonds alone, as if the guest had no mass": 70.7}, "other_conductivities_W_per_m_K": {"at 200 K": {"pure": 173, "with_defects": 70.4}, "at 400 K": {"pure": 68.4, "with_defects": 39.7}, "at 600 K": {"pure": 39.9, "with_defects": 27.7}, "with boundaries that limit free paths to 20 nm, at 300 K": {"pure": 9.52, "with_defects": 7.85}, "with boundaries that limit free paths to 100 nm, at 300 K": {"pure": 27.6, "with_defects": 18.2}, "with boundaries that limit free paths to 1000 nm, at 300 K": {"pure": 68.7, "with_defects": 34.8}}, "below_which_half_of_the_heat_is_carried_by_relaxation_times_at_300_K": {"frequency_THz": {"pure": 2.5}, "free_path_nm": {"pure": 350}}, "mean_scattering_rates_of_phonons_at_300_K_per_ns": {"0.5 THz": {"by_the_defects": 0.013, "by_their_bonds_alone": 0.004, "in_the_pure_crystal": 1.0}, "1 THz": {"by_the_defects": 0.25, "by_their_bonds_alone": 0.066, "in_the_pure_crystal": 3.3}, "1.5 THz": {"by_the_defects": 1.7, "by_their_bonds_alone": 0.39, "in_the_pure_crystal": 4.8}, "2 THz": {"by_the_defects": 8.3, "by_their_bonds_alone": 1.9, "in_the_pure_crystal": 7.1}, "3 THz": {"by_the_defects": 34, "by_their_bonds_alone": 22, "in_the_pure_crystal": 18}, "4 THz": {"by_the_defects": 47, "by_their_bonds_alone": 23, "in_the_pure_crystal": 54}}}, "lowest_resonance": {"frequency_THz": 4.4}, "the_guest's_neighbours": [{"to": "4 Al", "distance_Å": 2.5, "stretching_constant_eV_per_Å2": 2.5}, {"to": "6 As", "distance_Å": 2.84, "stretching_constant_eV_per_Å2": 0.7}], "principal_stiffnesses_against_moving_that_atom_alone_eV_per_Å2": {"Fe": [4.1, 4.1, 4.1]}}, "HSE06": {"mean_conductivity_at_300_K_W_per_m_K": {"pure": 99.6, "1e17 per cm³": 99.4, "1e18 per cm³": 98.2, "1e19 per cm³": 88.1, "1e20 per cm³": 51.8, "1e21 per cm³": 19.4}, "defects_per_cm3_that_lower_it_by": {"a tenth": 8.4e+18, "half": 1.1e+20}, "with_1e20_defects_per_cm3": {"fall_at_300_K_percent": 48, "added_thermal_resistivity_at_300_K_m_K_per_kW": 9.3, "conductivity_at_300_K_with_part_of_the_scattering_W_per_m_K": {"the change of the bonds alone, as if the guest had no mass": 72.7}, "other_conductivities_W_per_m_K": {"at 200 K": {"pure": 173, "with_defects": 72.6}, "at 400 K": {"pure": 68.3, "with_defects": 40.7}, "at 600 K": {"pure": 40.2, "with_defects": 28.3}, "with boundaries that limit free paths to 20 nm, at 300 K": {"pure": 9.58, "with_defects": 7.93}, "with boundaries that limit free paths to 100 nm, at 300 K": {"pure": 27.6, "with_defects": 18.5}, "with boundaries that limit free paths to 1000 nm, at 300 K": {"pure": 68.2, "with_defects": 35.7}}, "below_which_half_of_the_heat_is_carried_by_relaxation_times_at_300_K": {"frequency_THz": {"pure": 2.5}, "free_path_nm": {"pure": 360}}, "mean_scattering_rates_of_phonons_at_300_K_per_ns": {"0.5 THz": {"by_the_defects": 0.011, "by_their_bonds_alone": 0.0023, "in_the_pure_crystal": 1.1}, "1 THz": {"by_the_defects": 0.22, "by_their_bonds_alone": 0.038, "in_the_pure_crystal": 3.3}, "1.5 THz": {"by_the_defects": 1.6, "by_their_bonds_alone": 0.24, "in_the_pure_crystal": 4.5}, "2 THz": {"by_the_defects": 7.3, "by_their_bonds_alone": 1.4, "in_the_pure_crystal": 7.2}, "3 THz": {"by_the_defects": 33, "by_their_bonds_alone": 24, "in_the_pure_crystal": 19}, "4 THz": {"by_the_defects": 55, "by_their_bonds_alone": 25, "in_the_pure_crystal": 46}}}, "lowest_resonance": {"frequency_THz": 4.2}, "the_guest's_neighbours": [{"to": "4 Al", "distance_Å": 2.51, "stretching_constant_eV_per_Å2": 2.3}, {"to": "6 As", "distance_Å": 2.84, "stretching_constant_eV_per_Å2": 0.8}], "principal_stiffnesses_against_moving_that_atom_alone_eV_per_Å2": {"Fe": [3.9, 3.9, 3.9]}}, "PBEsol": {"mean_conductivity_at_300_K_W_per_m_K": {"pure": 70.6, "1e17 per cm³": 70.6, "1e18 per cm³": 69.8, "1e19 per cm³": 63.4, "1e20 per cm³": 38.7, "1e21 per cm³": 14.9}, "defects_per_cm3_that_lower_it_by": {"a tenth": 9.8e+18, "half": 1.3e+20}, "with_1e20_defects_per_cm3": {"fall_at_300_K_percent": 45, "added_thermal_resistivity_at_300_K_m_K_per_kW": 12, "conductivity_at_300_K_with_part_of_the_scattering_W_per_m_K": {"the change of the bonds alone, as if the guest had no mass": 49.8}, "other_conductivities_W_per_m_K": {"at 200 K": {"pure": 122, "with_defects": 54.5}, "at 400 K": {"pure": 48.3, "with_defects": 30.2}, "at 600 K": {"pure": 28.2, "with_defects": 20.6}, "with boundaries that limit free paths to 20 nm, at 300 K": {"pure": 8.2, "with_defects": 6.66}, "with boundaries that limit free paths to 100 nm, at 300 K": {"pure": 21.5, "with_defects": 14.2}, "with boundaries that limit free paths to 1000 nm, at 300 K": {"pure": 47.8, "with_defects": 26.0}}, "below_which_half_of_the_heat_is_carried_by_relaxation_times_at_300_K": {"frequency_THz": {"pure": 2.1}, "free_path_nm": {"pure": 310}}, "mean_scattering_rates_of_phonons_at_300_K_per_ns": {"0.5 THz": {"by_the_defects": 0.028, "by_their_bonds_alone": 0.016, "in_the_pure_crystal": 1.4}, "1 THz": {"by_the_defects": 0.55, "by_their_bonds_alone": 0.3, "in_the_pure_crystal": 3.4}, "1.5 THz": {"by_the_defects": 4.1, "by_their_bonds_alone": 2.0, "in_the_pure_crystal": 5.1}, "2 THz": {"by_the_defects": 23, "by_their_bonds_alone": 11, "in_the_pure_crystal": 14}, "3 THz": {"by_the_defects": 40, "by_their_bonds_alone": 30, "in_the_pure_crystal": 35}, "4 THz": {"by_the_defects": 62, "by_their_bonds_alone": 39, "in_the_pure_crystal": 43}}}, "lowest_resonance": {"frequency_THz": 4.2}, "the_guest's_neighbours": [{"to": "4 Al", "distance_Å": 2.51, "stretching_constant_eV_per_Å2": 2.4}, {"to": "6 As", "distance_Å": 2.82, "stretching_constant_eV_per_Å2": 0.5}], "principal_stiffnesses_against_moving_that_atom_alone_eV_per_Å2": {"Fe": [3.7, 3.7, 3.7]}}}, "agreement": "At 300 K, 1e20 of these defects per cm³ lower the mean conductivity by 50% in r²SCAN, 48% in HSE06 and 45% in PBEsol. So the methods roughly agree on the added resistivity, whose largest value is 1.26 times the smallest. The lowest resonance is at 4.4 THz in r²SCAN, 4.2 THz in HSE06 and 4.2 THz in PBEsol.", "structure": {"host": {"cell_in_Å": {"r²SCAN": {"a": 5.677}, "HSE06": {"a": 5.676}, "PBEsol": {"a": 5.682}}, "sites_in_r²SCAN": [["Al", "4a", 0.0, 0.0, 0.0], ["As", "4c", 0.25, 0.25, 0.25]], "starting_structure": "a measured one from the Crystallography Open Database"}, "the_guest's_place_in_r²SCAN_as_fractions_of_the_cell": [0.249, 0.25, 0.751], "nearby_atoms_in_r²SCAN_in_Å_from_the_guest_with_x_along_a_and_y_in_the_plane_of_a_and_b": [["Fe", 0.0, 0.0, 0.0], ["Al", -1.44, -1.44, 1.44], ["Al", 1.45, 1.45, 1.44], ["Al", -1.44, 1.45, -1.45], ["Al", 1.45, -1.44, -1.45], ["As", 0.0, 0.0, 2.84], ["As", -2.84, 0.0, 0.0], ["As", 0.0, 2.84, 0.0], ["As", 0.0, -2.84, 0.0], ["As", 2.84, 0.0, 0.0], ["As", 0.0, 0.0, -2.84]]}, "notes": {"on all the methods": ["These values are for this defect alone, spread at random, with no clusters or precipitates. The higher concentrations may be far more than the crystal can dissolve.", "Scattering by the defect's spin, or by its hopping between equivalent distortions, is left out.", "Spin–orbit coupling is left out.", "In r²SCAN, the added resistivity at 1e20 per cm³ changes by 0.79% without the finest mesh of wavevectors, by relaxation times.", "The pure crystal's own force constants and scattering rates were calculated once beforehand, in 100 core-hours, which the runs below leave out."]}, "run_times": ["r²SCAN relaxation in VASP, 2 runs (65 to 217 atoms): 779 to 1,539 s each on 32 vCPUs (AMD EPYC, Intel Xeon).", "r²SCAN relaxation in VASP (65 atoms): 156 s on 16 vCPUs (Intel Xeon).", "r²SCAN force constants in VASP (65 atoms): 1,340 s on 16 vCPUs (AMD EPYC).", "the change in the force constants, and the supercell's stability, 4 runs: 1 to 2 s each on 4 vCPUs (AMD EPYC, Intel Xeon).", "r²SCAN force constants in VASP, 3 runs (217 atoms): 2,405 to 2,839 s each on 32 vCPUs (AMD EPYC, Intel Xeon).", "the T-matrix, and the Boltzmann equation in phono3py, 3 runs: 304 to 398 s each on 16 vCPUs (AMD EPYC, Intel Xeon).", "the scattering's phase shifts, for any resonances, 3 runs: 75 to 107 s each on 16 vCPUs (AMD EPYC).", "HSE06 relaxation in VASP (65 atoms): 773 s on 16 vCPUs (AMD EPYC).", "HSE06 single point, with the orbitals' phases, in VASP (65 atoms): 353 s on 16 vCPUs (Intel Xeon).", "HSE06 force constants in VASP, 3 runs (65 atoms): 1,757 to 2,092 s each on 16 vCPUs (AMD EPYC, Intel Xeon).", "PBEsol relaxation in VASP (65 atoms): 239 s on 16 vCPUs (AMD EPYC).", "PBEsol force constants in VASP (65 atoms): 653 s on 16 vCPUs (AMD EPYC)."]}